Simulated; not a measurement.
{"formula": "CdZnTe2", "space_group": "P3m1", "property": "point defect", "of": {"defect": "interstitial H"}, "method": {"name": "DD-RSH-CAM supercell at one k-point, with the atoms held where r²SCAN+rVV10 left them after a search in PBEsol, and corrected for its size", "program": "VASP 6.6.1, with our DFT code for the band gap and the permittivities, and pydefect 0.10.1 for the correction", "known_error": "Hydrogen's levels were 0.13 eV from measured ones on average in eight semiconductors."}, "notes": ["Charges from +1 to −1 were calculated, in a supercell of 48 atoms whose images lie 11.5 Å apart. There, at one mean-value k-point, away from Γ, VASP relaxed twelve defect structures with PBEsol, and then, with r²SCAN+rVV10, the best at each charge that the defect held. A relaxation stops, often at its first step in the second functional, once it is predicted to gain under 4 meV more in the first or 8 meV in the second, and that gain is counted. One that runs out of steps may have up to 50 meV left. The size correction (after Kumagai and Oba) uses a static permittivity of 10.1 to 10.5 by axis.", "VASP then ran DD-RSH-CAM on four of the defect's structures and on the perfect cell, with the atoms held. Those are the states that were stable in r²SCAN or might become so, and the hybrid hasn't tested any other charge. The valence-band top is the perfect cell's highest level, moved by r²SCAN's step from its k-point to the true top, and the gap of 2.1 eV is DD-RSH-CAM's by our DFT code. These values leave out spin–orbit coupling, which narrows the ground state's gap by 0.27 eV. DD-RSH-CAM's share of exact exchange falls from 100% at short range to 13% at long range, which is the inverse of the crystal's electronic permittivity, and is half way between at 0.4 Å.", "Only its likeliest places were calculated, so a lower one may have been missed. Only the nearest neighbours are listed, so longer bonds may be left out.", "The remaining notes are on the crystal's structure and ground state.", "The gap in r²SCAN+rVV10 is typically 20 to 30% too narrow, by our tests.", "With spin–orbit coupling a gap in r²SCAN+rVV10 is usually too narrow, so it needn't be nearer the real one than the gap without."], "values": {"host_band_gap_eV": 2.14, "stable_charges": [1, -1], "transition_levels": [{"charges": "+1/-1", "above_valence_band_eV": 1.23, "below_conduction_band_eV": 0.91}]}, "structure": {"cell": {"a": 4.434, "c": 7.355}, "sites": [["Cd", "1a", 0, 0, 0], ["Zn", "1b", "1/3", "2/3", 0.4924], ["Te", "1a", 0, 0, 0.3819], ["Te", "1b", "1/3", "2/3", 0.8508]], "relaxed_in": "r²SCAN+rVV10", "starting_structure": "a calculated one from the Alexandria database"}, "ground_state": {"method": "r²SCAN+rVV10", "program": "our DFT code", "energy_above_hull_meV_per_atom": 25, "magnetic_order": "none"}, "notes_on_the_results": {"notes": ["As the Fermi level rises through the gap, the defect's charge goes from +1 to −1. (+1/−1) lies 1.23 eV above the valence-band top and 0.91 eV below the conduction-band bottom. It takes more than one electron at once (negative U), and there the charge 0 lies 0.35 eV higher.", "Counting from the valence-band top, the study from r²SCAN+rVV10's energies, in HSE06's gap of 1.7 eV, has (+1/−1) at 0.87 eV. That puts (+1/−1) 0.82 eV below HSE06's conduction-band bottom.", "At a charge of +1, it has 1 Te at 1.69 Å, and one Zn atom has moved 0.7 Å away from it. At a charge of −1, it has 1 Zn at 1.55 Å, and one Zn atom has moved 1.4 Å towards it.", "The remaining notes are on the crystal's structure and ground state.", "Another structure of this formula, one from the Materials Project in space group I-42d, lies 22 meV per atom below the crystal."]}, "run_times": {"this_property": ["Our DFT code, r²SCAN DFPT permittivity and Born charges with their ground state (4 atoms, 240 k-points, 756-point k-mesh for the density and further k-points of its own for the field's response): 84 s on 4 vCPUs (AMD EPYC).", "Our DFT code, RPA@r²SCAN dielectric matrix at one q-point with its ground state (4 atoms, 9 k-points, 1,124 empty bands, 150 eV screening cutoff): 25 s on 16 vCPUs (AMD EPYC).", "Our DFT code, DD-RSH-CAM single point (4 atoms, 144 k-points): 32 s on 16 vCPUs (AMD EPYC).", "Our DFT code, r²SCAN single point, 2 runs (4 atoms): 3 s (75 k-points) and 6 s (375 k-points) on 4 vCPUs (AMD EPYC).", "Our DFT code, r²SCAN single point with band energies, 2 runs (4 atoms, 75 k-points): 4 s (bands at 7 k-points) and 7 s (bands at 68 k-points) on 4 vCPUs (AMD EPYC).", "Our DFT code, HSE06 single point (4 atoms, 144 k-points): 20 s on 16 vCPUs (AMD EPYC).", "Our DFT code, r²SCAN single point with band energies (4 atoms, 196 k-points, bands at 4 k-points): 6 s on 4 vCPUs (AMD EPYC).", "Our DFT code, r²SCAN DFPT Γ-point phonons, permittivity and Born charges with their ground state (4 atoms, 240 k-points, 756-point k-mesh for the density and further k-points of its own for the field's response): 38 s on 16 vCPUs (AMD EPYC).", "pydefect, finite-size charge corrections, 18 runs: 2 to 3 s each on 4 vCPUs (AMD EPYC), summing to 38 s.", "Its runs, timed or not, include those on the perfect crystal, and the semilocal search for the defect's structures."]}}